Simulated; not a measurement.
{"formula": "CsAgYCl6", "space_group": "C2", "property": "refractive index and optical absorption", "method": {"name": "r²SCAN+rVV10 by independent particles, moved to HSE06's gap, without excitons, local fields, phonons or spin–orbit coupling", "program": "dft", "known_error": "We have no test on magnets, and in our tests on 54 other crystals with direct gaps over 1.2 eV, it missed the refractive index measured below the gap by 3% on average."}, "notes": ["The onsets share the error of HSE06's gap. We have no test on such magnets, and in our tests on 44 magnetic insulators of 3d metals HSE06 missed the measured gap by 0.7 eV on average.", "The remaining notes are on the crystal's structure and ground state.", "Without a U, the gap in r²SCAN+rVV10 of a compound with moments on an open d shell can be several times too narrow.", "r²SCAN+rVV10 can choose the wrong magnetic order, or give one to a crystal that really has none."], "caution": "Some of these results are doubtful; see the notes after them.", "structure": {"cell": {"a": 7.058, "b": 11.143, "c": 7.749, "beta": 94.61}, "sites": [["Cs", "2a", 0, 0, 0], ["Ag", "2b", 0, 0.3068, 0.5], ["Y", "2b", 0, 0.6554, 0.5], ["Cl", "4c", 0.1299, 0.467, 0.6931], ["Cl", "4c", 0.1813, 0.7877, 0.729], ["Cl", "4c", 0.1866, 0.1536, 0.672]], "relaxed_in": "r²SCAN+rVV10", "starting_structure": "a calculated one from the Alexandria database"}, "values": {"refractive_index_at_long_wavelengths": 1.77, "electronic_permittivity": 3.13, "refractive_index_at_589_nm": 1.8, "refractive_index_at_589_nm_by_polarisation": {"at 34° from a": 1.5, "at 39° from c": 1.9, "along b": 1.97}, "birefringence_at_long_wavelengths": 0.201, "birefringence_at_589_nm": 0.475, "abbe_number": null, "onset_of_direct_absorption_at_1_per_μm_eV": 1.73, "onset_above_band_gap_eV": 0.1, "onset_of_direct_absorption_at_10_per_μm_eV": 2.58, "direct_absorption_at_589_nm_per_μm": 0.17, "efficiency_of_an_ideal_solar_cell_0.5_μm_thick_by_direct_absorption_percent": 13.0}, "ground_state": {"method": "r²SCAN+rVV10", "program": "dft", "energy_above_hull_meV_per_atom": 85, "magnetic_order": "antiferromagnetic", "kind_of_order_is_decided_in_this_method": false}, "notes_on_the_results": {"notes": ["Every transition is moved up by 0.97 eV, which makes the least direct gap 1.73 eV, as in HSE06. The band gap in HSE06 is 1.63 eV, and without phonons nothing is absorbed between the two.", "The transition across r²SCAN+rVV10's least direct gap is forbidden or nearly so: its Kane energy 2|p|²/m is under 0.01 eV. No transition at that point up to 3.0 eV higher has a mean Kane energy of 1 eV.", "Some polarisation reaches 1 per μm at 1.73 eV, and each has done so by 2.01 eV. But they don't all reach it at once until 2.82 eV.", "Up to 9 eV, the mean ε₂, smoothed by 0.1 eV, has 6 peaks, of which the lowest in energy and the most prominent are 0.31 at 2.0 eV, 2.1 at 2.7 eV, 1.8 at 4.5 eV and 2.9 at 7.3 eV.", "Light of 589 nm lies above the direct gap, so the index there is the real part of a complex one, which we haven't tested and which can change fast with the wavelength. The mean index rises by 0.5292 from 656 to 486 nm, for an Abbe number of 1.5, which doesn't count, since the crystal absorbs at or near those wavelengths.", "Sunlight (AM1.5G) offers 24.6 mA/cm² above the band gap of 1.63 eV, of which a film 500 nm thick on a mirror, with no reflection at its front, absorbs 10.7 by direct transitions. With only the radiative loss of a perfect absorber with that gap, a film's efficiency would be 13.0%. That is as uncertain as the absorption near the edge.", "The shift exceeds the gap that it corrects, so the strength of the absorption near the edge is uncertain. Where that absorption is strong, the index is uncertain too, even at long wavelengths. In a magnet one shift for all transitions is crude, and those within an ion's own shell, which colour many such crystals, are missing.", "The remaining notes are on the crystal's structure and ground state.", "The magnetic order is undecided, since the lowest states are too close to rank with confidence.", "The gap depends on the order: in r²SCAN+rVV10 and on the same k-points, another state, with a net moment of 1.0 μB per formula unit, has a gap that is 0.06 eV narrower."]}, "run_times": {"this_property": ["HSE06 single point with band energies (18 atoms, 12 k-points, bands at 6 k-points, spin-polarised): 2.1 min on 16 vCPUs (Intel Xeon).", "r²SCAN+rVV10 single point with independent-particle optics (18 atoms, 72 k-points, 195 bands, k·p interpolation between the k-points, spin-polarised): 2.1 min on 16 vCPUs (Intel Xeon).", "r²SCAN+rVV10 single point with independent-particle optics (18 atoms, 72 k-points, 1 k-point for the optics, 40 empty bands, spin-polarised): 68 s on 16 vCPUs (Intel Xeon).", "Together these used 86 vCPU-minutes."]}}